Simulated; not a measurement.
{"formula": "SiC", "space_group": "F-43m", "property": "point defect", "of": {"defect": "Zr on Si's site"}, "method": {"name": "HSE06 supercell at one k-point, with the atoms relaxed from where r²SCAN left them after a search in PBEsol, and corrected for its size, with r²SCAN's changes of energy in a larger supercell of 144 atoms", "program": "VASP 6.6.1, with our DFT code for the band gap and the permittivities, and pydefect 0.10.1 for the correction", "known_error": "Twelve levels of V to Ni in five semiconductors, none an oxide or halide, lay 0.2 eV too near the valence band on average and up to 0.75; those tests had no larger supercell, no relaxation in the hybrid and no 4d or 5d guest. This method failed a later check on impurities of many sorts, though it would have passed without the cases in Ge. It missed 11 of 52 measured levels, and we allowed at most a fifth. With each missed one put at a band edge, it was off by 17% of the gap on average, and a guess of mid-gap by 24%. That leaves out 54 more, which it hadn't settled or hadn't been run for. Of the 33 in hosts other than Ge it missed 2, and was off by 9%, against that guess's 24%."}, "notes": ["Where Zr has a partly filled d or f shell, its levels are less sure, since its starting structures and spins come from semilocal functionals, and a hybrid too can misplace such a shell.", "An electron that might trap itself beside it wasn't sought. Only the nearest neighbours are listed, so longer bonds may be left out.", "The remaining notes are on the crystal's structure and ground state.", "The gap in r²SCAN is typically 20 to 30% too narrow, by our tests."], "values": {"host_band_gap_eV": 2.23, "stable_charges": [0], "transition_levels": []}, "structure": {"cell": {"a": 4.356}, "sites": [["Si", "4a", 0, 0, 0], ["C", "4c", 0.25, 0.25, 0.25]], "relaxed_in": "r²SCAN", "starting_structure": "a measured one from the Crystallography Open Database"}, "ground_state": {"method": "r²SCAN", "program": "our DFT code", "energy_above_hull_meV_per_atom": 0, "magnetic_order": "none"}, "notes_on_the_results": {"notes": ["Charges from +2 to −2 were calculated, in a supercell of 72 atoms whose images lie 9.7 Å apart. There, at one mean-value k-point, away from Γ, VASP relaxed 14 defect structures with PBEsol, and then, with r²SCAN, the best at each charge that the defect held. A relaxation stops, often at its first step in the second functional, once it is predicted to gain under 4 meV more in the first or 8 meV in the second, and that gain is counted. One that runs out of steps may have up to 50 meV left. The size correction (after Kumagai and Oba) uses a static permittivity of 9.8.", "VASP then relaxed the perfect cell and one of the defect's structures in HSE06, on the same lattice. The perfect cell's atoms hardly moved. The valence-band top is the perfect cell's highest level, moved by r²SCAN's step from its k-point to the true top, and the gap of 2.2 eV is HSE06's by our DFT code.", "With r²SCAN, VASP also relaxed the states that are stable or nearly so in a larger supercell, of 144 atoms whose images lie 12.7 Å apart, and corrected them likewise. That changed their energies by +0.03 eV at 0. HSE06 wasn't run in that cell, and its energies at those charges are given the same changes.", "The defect is neutral at every Fermi level, with no level found in the gap. No positive state was found to be stable in the gap. No negative state was found to be stable in the gap.", "Counting from the valence-band top, the study from r²SCAN's energies, in the same gap, has no level in the gap.", "At a charge of 0, it has 4 C at 2.10 Å, where Si had 4 C at 1.89 Å.", "The defect's own relaxation in HSE06 gained 0.00 eV at 0.", "The functionals r²SCAN, HSE06 and DD-RSH-CAM agree that this defect stays neutral, with no donor or acceptor level. These results aren't independent: each hybrid starts from r²SCAN's structures and spins and tries no other charge, and r²SCAN takes HSE06's band edges.", "Across a series of dopants on Si's site in this crystal, r²SCAN, HSE06 and DD-RSH-CAM mostly agree on the trend of the levels that all three give as values. Among 16 dopants, 63 pairs of those levels have the same charges and lie at least 5% of the gap apart in some functional, and all three put 58 of these pairs in the same order. That leaves out any level that one of them doesn't settle, on which they may agree less. On whether a dopant can turn positive, negative, both or neither anywhere in the gap, they agree for 14 of the 20 whose stable charges all three give."]}, "run_times": {"this_property": ["Our DFT code, r²SCAN single point (2 atoms, 432 k-points): 3 s on 4 vCPUs (AMD EPYC).", "Our DFT code, HSE06 single point with band energies (2 atoms, 432 k-points, bands at 1 k-point): 4 s on 16 vCPUs (AMD EPYC).", "Our DFT code, r²SCAN single point with band energies (2 atoms, 10×10×10 k-mesh, bands at 4 k-points): 3 s on 4 vCPUs (AMD EPYC).", "Our DFT code, r²SCAN DFPT Γ-point phonons, permittivity and Born charges with their ground state (2 atoms, 432 k-points, further k-points of its own for the field's response): 5 s on 4 vCPUs (AMD EPYC).", "pydefect, finite-size charge corrections, 13 runs: 2 s each on 4 vCPUs, summing to 26 s.", "Its runs, timed or not, include those on the perfect crystal, and the semilocal search for the defect's structures."]}}